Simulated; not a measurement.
{"formula": "Cs2LaCeS4", "space_group": "P-3m1", "property": "Bader charges", "method": {"name": "r²SCAN+rVV10, with Bader's analysis of the density", "program": "our DFT code", "known_error": "In our tests on over 100 crystals, our DFT code's and VASP's mean charges of an element differed by 0.01 e in the median, and by about 0.3 e at most, in perchlorates, where our DFT code's match a calculation with all the electrons."}, "notes": ["A Bader charge is not an oxidation state: in a salt it's usually smaller, and in an alloy it also counts how the atoms share the space.", "Our own script averages the atoms' charges, and gives any maximum of the density on a bond between two like atoms of a non-metal or metalloid to those atoms.", "The remaining notes are on the crystal's structure and ground state.", "r²SCAN leaves the 4f electron of trivalent Ce at the Fermi level, which can make an insulator a metal. A partly filled 4f shell has several states in r²SCAN, and a calculation can end in one that is up to 0.1 eV per atom above the lowest.", "Beside the open 4f shell of trivalent Ce, Eu or Yb, the gap in r²SCAN+rVV10 usually opens at the 4f levels, and was 4 to 8 times too narrow in our tests on five oxides.", "r²SCAN+rVV10 can choose the wrong magnetic order, or give one to a crystal that really has none."], "caution": "The crystal's structure or ground state is in some doubt; see the notes after the results.", "values": {"mean_charges_e": {"Cs": 0.78, "La": 1.92, "Ce": 1.89, "S": -1.35}, "mean_basin_volumes_Å3": {"Cs": 37.5, "La": 21.5, "Ce": 21.0, "S": 34.3}}, "structure": {"cell": {"a": 4.281, "c": 16.034}, "sites": [["Cs", "2d", "1/3", "2/3", 0.2512], ["La", "1a", 0, 0, 0], ["Ce", "1b", 0, 0, 0.5], ["S", "2d", "1/3", "2/3", 0.5932], ["S", "2d", "1/3", "2/3", 0.9043]], "relaxed_in": "r²SCAN+rVV10", "starting_structure": "a calculated one from the Open Quantum Materials Database"}, "ground_state": {"method": "r²SCAN+rVV10", "program": "our DFT code", "energy_above_hull_meV_per_atom": 1, "magnetic_order": "ferromagnetic", "kind_of_order_is_decided_in_this_method": false}, "notes_on_the_results": {"notes": ["The remaining notes are on the crystal's structure and ground state.", "The magnetic order is undecided, since the lowest states are too close to rank with confidence."]}, "run_times": {"this_property": ["Our DFT code, r²SCAN+rVV10 single point with Bader charges (8 atoms, 288 k-points, spin-polarised): 47 s on 16 vCPUs (AMD EPYC)."]}}